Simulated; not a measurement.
{"material": "amorphous Sc₀.₅Ti₀.₅O₁.₀₇N₀.₄₆ on In₂AsP", "family": "amorphous insulators on silicon, germanium and other cubic channels", "design": {"channel": "In2AsP", "host": "Ti", "guest": "Sc", "share": 0.5, "nitrogen": 0.3}, "what": "one periodic stack of amorphous Sc₀.₅Ti₀.₅O₁.₀₇N₀.₄₆ and In₂AsP(001), with two interfaces", "formula": "In48Sc31Ti31As20N31O74P20", "method": "A stack is periodic, with two abrupt interfaces on In₂AsP(001), and has no native oxide, interlayer, hydrogen or fixed charge. Both of the channel's faces end in In. The insulator has just enough extra anions to take the electrons of the faces' cut bonds. The channel is an unstrained, ordered cell of eight atoms, and not a random alloy. The insulator was melted and quenched between the faces by the learned potential PET-MAD, with every mass set to 25 u, under restraints that keep the channel whole, its back bonds free of anions, the anions apart and the film unpolarised. Then r²SCAN relaxed it for up to about eight steps at one k-point, with the channel's inner planes held, and lined up the two sides by the potentials at their atoms. The insulator's edges are medians over 6 cells of the glass alone, which PET-MAD quenched and r²SCAN relaxed. They are from PBE0 with 1/ε∞ of exact exchange, in one snapshot of PET-MAD's zero-point and 300 K vibrations. The channel's edges are HSE06's at r²SCAN's lattice, with the valence edge raised as spin–orbit coupling raises r²SCAN's. The code is our DFT code, but for the channel's lattice and spin–orbit shift and the glass's ε∞, which are VASP's.", "check_against_measurements": {"summary": "This method failed its check, against internal photoemission from one group on 12 channels and photoemission from seven groups on silicon. Between channels, a change in the insulator's conduction edge over the channel's valence edge was 0.68 eV off (root mean square), where 0.5 was allowed and predicting no change gives 0.70. A change of insulator was 0.69 eV off for electrons, against 0.64, and 0.87 for holes, against 0.92. Without silica, both were about twice as far off as predicting no change. Against internal photoemission, the conduction edges of insulators other than silica lay 0.5 eV too low on silicon, on average, and 0.5 eV too high on germanium. Barriers for holes were 0.7 eV too high on average, and Al₂O₃'s and HfO₂'s on silicon 0.9 to 2.3 eV too high. Nine of the alloy channels weren't compared, SiGe among them. The channel's gap, which the barrier for electrons subtracts, is unchecked, as are the density, the permittivity and the bonds.", "properties": {}}, "caveats": ["The potential feels no long-range field, and it sets where the ions near the interface end up, and so the interface's dipole. Melting eight pairs again in r²SCAN moved their mean barriers by up to 0.7 eV, and the standard errors leave that out.", "A stack has a gap if r²SCAN gives it over 0.3 eV at its one k-point. The others are averaged in, and the mean is unsound if they are the majority.", "By our own rule, a cell is partly crystallised if its cations' strongest Bragg peak is over half a perfect crystal's. Glassy ones have 0.15 to 0.4 of it, and some lie between.", "The hybrid's gaps of these glasses can miss those of real films by about 2 eV either way. Silica's is 9.9 eV against a measured 8.9 (Afanas'ev and Stesmans, 2000)."], "this_stack": {"electron_barrier_ev": 1.59, "hole_barrier_ev": 1.356, "r2scan_gap_at_one_k_point_ev": 1.358}, "mean_of_all_stacks": {"electron_barrier_ev": 1.579, "hole_barrier_ev": 1.369, "percent_with_a_gap": 90.0}, "partly_crystallised": false, "strongest_bragg_peak_of_the_cations": 0.199, "mean_atom_of_the_channel_faces": {"bonds_to_insulator_anions": 2.312, "bonds_to_insulator_cations": 0.5, "bonds_along_the_face": 0.0, "share_with_under_four_bonds": 0.0}, "largest_force_left_ev_angstrom": 0.121, "quench_ps": 13.8, "structure_from_learned_potential": {"lattice_angstrom": [[12.012, 0.0, 0.0], [0.0, 12.012, 0.0], [0.0, 0.0, 32.263]], "sites_fractional": [["In", 0.9874, 0.9791, 0.4736], ["In", 0.2876, 0.3116, 0.464], ["In", 0.0181, 0.5404, 0.4641], ["In", 0.2637, 0.7519, 0.4516], ["In", 0.5331, 0.0167, 0.4718], ["In", 0.7533, 0.2476, 0.4562], ["In", 0.5334, 0.508, 0.4786], ["In", 0.7317, 0.8029, 0.4808], ["P", 0.1255, 0.3888, 0.421], ["As", 0.3839, 0.1362, 0.427], ["P", 0.1238, 0.8828, 0.4204], ["As", 0.3979, 0.6119, 0.4156], ["P", 0.6252, 0.3835, 0.4199], ["As", 0.8874, 0.1157, 0.4191], ["P", 0.6294, 0.8897, 0.4174], ["As", 0.8624, 0.6508, 0.4259], ["In", 0.0104, 0.2546, 0.3733], ["In", 0.2504, 0.0079, 0.3747], ["In", 0.0024, 0.7506, 0.3739], ["In", 0.2512, 0.5062, 0.3713], ["In", 0.5067, 0.2534, 0.373], ["In", 0.7507, 0.0043, 0.3704], ["In", 0.5101, 0.7546, 0.3724], ["In", 0.7531, 0.5112, 0.3747], ["P", 0.125, 0.125, 0.3258], ["As", 0.375, 0.375, 0.3258], ["P", 0.125, 0.625, 0.3258], ["As", 0.375, 0.875, 0.3258], ["P", 0.625, 0.125, 0.3258], ["As", 0.875, 0.375, 0.3258], ["P", 0.625, 0.625, 0.3258], ["As", 0.875, 0.875, 0.3258], ["In", 0.004, 0.0, 0.2792], ["In", 0.246, 0.25, 0.2792], ["In", 0.004, 0.5, 0.2792], ["In", 0.246, 0.75, 0.2792], ["In", 0.504, 0.0, 0.2792], ["In", 0.746, 0.25, 0.2792], ["In", 0.504, 0.5, 0.2792], ["In", 0.746, 0.75, 0.2792], ["P", 0.125, 0.375, 0.2327], ["As", 0.375, 0.125, 0.2327], ["P", 0.125, 0.875, 0.2327], ["As", 0.375, 0.625, 0.2327], ["P", 0.625, 0.375, 0.2327], ["As", 0.875, 0.125, 0.2327], ["P", 0.625, 0.875, 0.2327], ["As", 0.875, 0.625, 0.2327], ["In", 0.004, 0.25, 0.1862], ["In", 0.246, 0.0, 0.1862], ["In", 0.004, 0.75, 0.1862], ["In", 0.246, 0.5, 0.1862], ["In", 0.504, 0.25, 0.1862], ["In", 0.746, 0.0, 0.1862], ["In", 0.504, 0.75, 0.1862], ["In", 0.746, 0.5, 0.1862], ["P", 0.125, 0.125, 0.1396], ["As", 0.375, 0.375, 0.1396], ["P", 0.125, 0.625, 0.1396], ["As", 0.375, 0.875, 0.1396], ["P", 0.625, 0.125, 0.1396], ["As", 0.875, 0.375, 0.1396], ["P", 0.625, 0.625, 0.1396], ["As", 0.875, 0.875, 0.1396], ["In", 0.0055, 0.9943, 0.0921], ["In", 0.2475, 0.2499, 0.091], ["In", 0.0009, 0.5046, 0.0919], ["In", 0.247, 0.7492, 0.0929], ["In", 0.5005, 0.0042, 0.0923], ["In", 0.7453, 0.2468, 0.0912], ["In", 0.5102, 0.4964, 0.0927], ["In", 0.7472, 0.7489, 0.091], ["P", 0.1235, 0.3812, 0.0456], ["As", 0.3732, 0.1229, 0.0416], ["P", 0.124, 0.8635, 0.0427], ["As", 0.3822, 0.6272, 0.0474], ["P", 0.6216, 0.3706, 0.0434], ["As", 0.8754, 0.1161, 0.0452], ["P", 0.628, 0.8841, 0.0451], ["As", 0.8727, 0.6224, 0.0395], ["In", 0.0066, 0.2507, 0.0008], ["In", 0.2163, 0.0149, 0.9987], ["In", 0.0045, 0.7449, 0.9903], ["In", 0.2608, 0.4954, 0.0013], ["In", 0.4893, 0.2602, 0.9912], ["In", 0.7294, 0.0177, 0.9927], ["In", 0.5013, 0.7629, 0.002], ["In", 0.7756, 0.4552, 0.9971], ["Ti", 0.983, 0.4587, 0.6516], ["O", 0.5206, 0.3417, 0.9307], ["Sc", 0.5453, 0.4132, 0.6951], ["O", 0.2854, 0.0947, 0.8556], ["Ti", 0.5475, 0.6621, 0.7412], ["O", 0.0365, 0.3091, 0.5272], ["O", 0.9582, 0.0323, 0.5973], ["Ti", 0.51, 0.7582, 0.5298], ["Ti", 0.7718, 0.2281, 0.9413], ["N", 0.2226, 0.2084, 0.6718], ["N", 0.535, 0.8051, 0.6509], ["N", 0.2789, 0.5682, 0.9401], ["Sc", 0.4497, 0.0717, 0.82], ["Sc", 0.244, 0.9145, 0.8837], ["O", 0.808, 0.051, 0.834], ["O", 0.2367, 0.5579, 0.7247], ["O", 0.4219, 0.7817, 0.5828], ["Sc", 0.9672, 0.7198, 0.6595], ["Sc", 0.8754, 0.011, 0.6529], ["Ti", 0.6119, 0.4973, 0.5836], ["Ti", 0.737, 0.6838, 0.8088], ["O", 0.4064, 0.9111, 0.8676], ["O", 0.3824, 0.387, 0.7033], ["Ti", 0.2627, 0.898, 0.7701], ["Sc", 0.6367, 0.1577, 0.7241], ["Sc", 0.4049, 0.9069, 0.6247], ["N", 0.5841, 0.9, 0.5193], ["O", 0.9444, 0.5821, 0.6173], ["Sc", 0.4326, 0.6835, 0.9097], ["O", 0.6314, 0.1464, 0.5081], ["N", 0.8015, 0.8716, 0.8774], ["Sc", 0.2861, 0.5989, 0.5216], ["Sc", 0.6189, 0.442, 0.8958], ["O", 0.93, 0.908, 0.6992], ["Sc", 0.8716, 0.55, 0.904], ["O", 0.2799, 0.9914, 0.9369], ["Ti", 0.5057, 0.1323, 0.6401], ["N", 0.476, 0.5311, 0.8885], ["Sc", 0.4807, 0.8897, 0.7194], ["Ti", 0.4747, 0.8007, 0.826], ["N", 0.4149, 0.7266, 0.7278], ["Sc", 0.4712, 0.9686, 0.9216], ["O", 0.9741, 0.5703, 0.7001], ["N", 0.4767, 0.2474, 0.8451], ["O", 0.952, 0.539, 0.5262], ["O", 0.9954, 0.7969, 0.8495], ["O", 0.7237, 0.9764, 0.6839], ["N", 0.3241, 0.427, 0.8117], ["Ti", 0.6501, 0.9097, 0.6396], ["O", 0.42, 0.8246, 0.9502], ["Ti", 0.2381, 0.0419, 0.6821], ["N", 0.1035, 0.13, 0.9657], ["Ti", 0.7395, 0.0175, 0.8843], ["Sc", 0.772, 0.2867, 0.6333], ["Ti", 0.8853, 0.9024, 0.8264], ["O", 0.6936, 0.2727, 0.895], ["Sc", 0.3923, 0.3686, 0.5591], ["Ti", 0.1859, 0.2083, 0.7607], ["O", 0.6023, 0.3202, 0.7464], ["O", 0.0968, 0.081, 0.506], ["Sc", 0.2157, 0.3778, 0.682], ["O", 0.1508, 0.1791, 0.5928], ["Ti", 0.2623, 0.5444, 0.6131], ["O", 0.9307, 0.4428, 0.8563], ["Ti", 0.1313, 0.2003, 0.5357], ["N", 0.3774, 0.7347, 0.503], ["O", 0.3454, 0.3572, 0.978], ["Sc", 0.7973, 0.5613, 0.7104], ["O", 0.6083, 0.6674, 0.4938], ["O", 0.54, 0.4922, 0.6319], ["Ti", 0.1074, 0.6346, 0.7348], ["Sc", 0.8024, 0.4374, 0.8151], ["O", 0.8152, 0.7165, 0.6875], ["O", 0.1369, 0.5578, 0.8577], ["O", 0.628, 0.5606, 0.7051], ["Sc", 0.0623, 0.4336, 0.818], ["N", 0.3149, 0.8907, 0.6837], ["N", 0.1323, 0.2302, 0.8153], ["O", 0.7742, 0.5967, 0.8537], ["O", 0.0877, 0.0366, 0.6697], ["O", 0.5871, 0.6488, 0.5754], ["O", 0.119, 0.7249, 0.6837], ["O", 0.8808, 0.1763, 0.6627], ["O", 0.9257, 0.3594, 0.778], ["Ti", 0.9318, 0.7926, 0.9057], ["Sc", 0.9063, 0.3914, 0.5503], ["N", 0.0138, 0.6486, 0.9306], ["Ti", 0.1313, 0.0724, 0.832], ["Ti", 0.3312, 0.4552, 0.754], ["O", 0.2867, 0.3781, 0.6157], ["O", 0.2048, 0.7541, 0.8861], ["Sc", 0.6658, 0.0267, 0.5582], ["O", 0.7819, 0.5715, 0.7725], ["Sc", 0.0351, 0.0073, 0.7342], ["Ti", 0.9981, 0.0425, 0.9333], ["N", 0.8389, 0.089, 0.9272], ["N", 0.8705, 0.3243, 0.9688], ["N", 0.9841, 0.8877, 0.9466], ["Sc", 0.912, 0.2864, 0.7199], ["O", 0.1342, 0.4969, 0.6457], ["O", 0.8106, 0.7076, 0.9278], ["Ti", 0.6719, 0.2831, 0.5421], ["O", 0.3782, 0.6947, 0.8376], ["N", 0.4211, 0.9141, 0.7835], ["Ti", 0.602, 0.2816, 0.8027], ["O", 0.5689, 0.7762, 0.877], ["N", 0.8147, 0.8163, 0.7881], ["O", 0.0252, 0.1714, 0.7417], ["O", 0.6521, 0.9224, 0.9416], ["N", 0.3499, 0.0697, 0.6339], ["Sc", 0.7824, 0.8457, 0.7243], ["N", 0.5576, 0.0094, 0.6096], ["O", 0.7149, 0.1836, 0.5856], ["N", 0.086, 0.0517, 0.8845], ["N", 0.3376, 0.647, 0.646], ["O", 0.7497, 0.2712, 0.8143], ["Sc", 0.0154, 0.6453, 0.5668], ["N", 0.5577, 0.4056, 0.5394], ["O", 0.9936, 0.0133, 0.7986], ["O", 0.6189, 0.2509, 0.6665], ["O", 0.9776, 0.79, 0.5964], ["O", 0.3597, 0.4502, 0.4959], ["O", 0.469, 0.5213, 0.7587], ["Ti", 0.159, 0.6209, 0.9087], ["Ti", 0.2888, 0.7353, 0.6937], ["Ti", 0.6738, 0.7798, 0.9186], ["O", 0.7411, 0.4912, 0.9337], ["O", 0.3328, 0.1919, 0.7826], ["N", 0.869, 0.8966, 0.5133], ["O", 0.4296, 0.1406, 0.9308], ["Sc", 0.3672, 0.4211, 0.9193], ["Sc", 0.0471, 0.194, 0.6425], ["O", 0.2699, 0.3057, 0.8895], ["Ti", 0.2884, 0.2102, 0.6193], ["N", 0.7895, 0.3246, 0.5116], ["N", 0.2057, 0.0325, 0.7436], ["Ti", 0.3156, 0.2818, 0.8327], ["O", 0.0421, 0.3339, 0.6823], ["N", 0.5804, 0.6878, 0.8012], ["O", 0.1536, 0.635, 0.4847], ["O", 0.1752, 0.6137, 0.5726], ["O", 0.0567, 0.5846, 0.7859], ["O", 0.7399, 0.4082, 0.5877], ["Ti", 0.9033, 0.9097, 0.5718], ["O", 0.1937, 0.913, 0.8219], ["N", 0.5854, 0.0562, 0.8764], ["O", 0.5141, 0.0623, 0.6943], ["O", 0.4467, 0.2407, 0.6018], ["O", 0.8285, 0.4079, 0.6807], ["Ti", 0.4834, 0.6803, 0.6213], ["O", 0.5878, 0.6878, 0.9507], ["O", 0.2761, 0.2585, 0.5274], ["O", 0.622, 0.8029, 0.7312], ["O", 0.6187, 0.4334, 0.8282], ["Ti", 0.5424, 0.2006, 0.8956], ["Sc", 0.8799, 0.1696, 0.7962], ["Sc", 0.4716, 0.5397, 0.825], ["N", 0.181, 0.7619, 0.7601], ["N", 0.7668, 0.9207, 0.6008], ["Sc", 0.1328, 0.7151, 0.8239], ["O", 0.1937, 0.3554, 0.7451], ["O", 0.946, 0.344, 0.6113], ["O", 0.8023, 0.163, 0.7428], ["Sc", 0.2441, 0.1522, 0.9156], ["O", 0.5764, 0.1308, 0.7828], ["O", 0.6488, 0.1685, 0.9717], ["O", 0.3731, 0.5343, 0.5716]]}, "structure_after_r2scan": {"lattice_angstrom": [[12.012, 0.0, 0.0], [0.0, 12.012, 0.0], [0.0, 0.0, 32.263]], "sites_fractional": [["In", 0.9773, 0.9762, 0.4756], ["In", 0.2823, 0.3125, 0.4645], ["In", 0.0124, 0.5375, 0.4654], ["In", 0.258, 0.7465, 0.4527], ["In", 0.5278, 0.0167, 0.4717], ["In", 0.751, 0.2466, 0.456], ["In", 0.5262, 0.5067, 0.4797], ["In", 0.72, 0.8035, 0.4821], ["P", 0.121, 0.3884, 0.4214], ["As", 0.3794, 0.1367, 0.4274], ["P", 0.1191, 0.8808, 0.4222], ["As", 0.3953, 0.611, 0.416], ["P", 0.6219, 0.383, 0.4205], ["As", 0.8851, 0.1138, 0.4197], ["P", 0.6249, 0.8892, 0.4174], ["As", 0.8583, 0.6495, 0.4266], ["In", 0.0083, 0.2524, 0.3737], ["In", 0.2472, 0.0057, 0.3757], ["In", 0.0001, 0.7484, 0.3747], ["In", 0.2486, 0.5039, 0.3718], ["In", 0.5051, 0.2517, 0.3735], ["In", 0.7493, 0.0029, 0.3709], ["In", 0.508, 0.7525, 0.3725], ["In", 0.7516, 0.5094, 0.3752], ["P", 0.125, 0.125, 0.3258], ["As", 0.375, 0.375, 0.3258], ["P", 0.125, 0.625, 0.3258], ["As", 0.375, 0.875, 0.3258], ["P", 0.625, 0.125, 0.3258], ["As", 0.875, 0.375, 0.3258], ["P", 0.625, 0.625, 0.3258], ["As", 0.875, 0.875, 0.3258], ["In", 0.004, 0.0, 0.2792], ["In", 0.246, 0.25, 0.2792], ["In", 0.004, 0.5, 0.2792], ["In", 0.246, 0.75, 0.2792], ["In", 0.504, 0.0, 0.2792], ["In", 0.746, 0.25, 0.2792], ["In", 0.504, 0.5, 0.2792], ["In", 0.746, 0.75, 0.2792], ["P", 0.125, 0.375, 0.2327], ["As", 0.375, 0.125, 0.2327], ["P", 0.125, 0.875, 0.2327], ["As", 0.375, 0.625, 0.2327], ["P", 0.625, 0.375, 0.2327], ["As", 0.875, 0.125, 0.2327], ["P", 0.625, 0.875, 0.2327], ["As", 0.875, 0.625, 0.2327], ["In", 0.004, 0.25, 0.1862], ["In", 0.246, 0.0, 0.1862], ["In", 0.004, 0.75, 0.1862], ["In", 0.246, 0.5, 0.1862], ["In", 0.504, 0.25, 0.1862], ["In", 0.746, 0.0, 0.1862], ["In", 0.504, 0.75, 0.1862], ["In", 0.746, 0.5, 0.1862], ["P", 0.125, 0.125, 0.1396], ["As", 0.375, 0.375, 0.1396], ["P", 0.125, 0.625, 0.1396], ["As", 0.375, 0.875, 0.1396], ["P", 0.625, 0.125, 0.1396], ["As", 0.875, 0.375, 0.1396], ["P", 0.625, 0.625, 0.1396], ["As", 0.875, 0.875, 0.1396], ["In", 0.0068, 0.9919, 0.0925], ["In", 0.2488, 0.2481, 0.0912], ["In", 0.0024, 0.5018, 0.0923], ["In", 0.2516, 0.7447, 0.0928], ["In", 0.5012, 0.0021, 0.092], ["In", 0.7465, 0.2453, 0.091], ["In", 0.5098, 0.4971, 0.0924], ["In", 0.7461, 0.7483, 0.0914], ["P", 0.1232, 0.3765, 0.0457], ["As", 0.3705, 0.1189, 0.0419], ["P", 0.1203, 0.854, 0.0447], ["As", 0.3825, 0.6229, 0.0454], ["P", 0.6207, 0.3689, 0.044], ["As", 0.8752, 0.1115, 0.0464], ["P", 0.6275, 0.8799, 0.0449], ["As", 0.8682, 0.6151, 0.0417], ["In", 0.0073, 0.2413, 0.0011], ["In", 0.2099, 0.0048, 0.0019], ["In", 0.9961, 0.735, 0.993], ["In", 0.2606, 0.4863, 0.0005], ["In", 0.4912, 0.2558, 0.9925], ["In", 0.7342, 0.0101, 0.9926], ["In", 0.5041, 0.7577, 0.9995], ["In", 0.7767, 0.4509, 0.9977], ["Ti", 0.9758, 0.4548, 0.6537], ["O", 0.5207, 0.3349, 0.9319], ["Sc", 0.5365, 0.3965, 0.6953], ["O", 0.222, 0.0782, 0.8725], ["Ti", 0.5363, 0.6531, 0.7397], ["O", 0.0316, 0.3074, 0.5275], ["O", 0.9516, 0.0251, 0.5976], ["Ti", 0.5009, 0.7575, 0.5305], ["Ti", 0.7699, 0.2237, 0.9447], ["N", 0.2046, 0.2037, 0.6709], ["N", 0.5268, 0.8133, 0.6509], ["N", 0.2765, 0.5602, 0.9396], ["Sc", 0.4508, 0.0577, 0.8186], ["Sc", 0.2465, 0.9092, 0.8878], ["O", 0.814, 0.0456, 0.8353], ["O", 0.2205, 0.5339, 0.7282], ["O", 0.411, 0.7875, 0.5834], ["Sc", 0.9547, 0.7179, 0.6616], ["Sc", 0.8722, 0.0034, 0.6541], ["Ti", 0.6052, 0.4879, 0.5853], ["Ti", 0.7248, 0.6744, 0.8092], ["O", 0.4021, 0.9264, 0.8653], ["O", 0.3727, 0.3655, 0.7082], ["Ti", 0.2517, 0.8938, 0.7726], ["Sc", 0.6396, 0.1381, 0.7223], ["Sc", 0.394, 0.9144, 0.6253], ["N", 0.5749, 0.8987, 0.5192], ["O", 0.9393, 0.5742, 0.6185], ["Sc", 0.4328, 0.6735, 0.9099], ["O", 0.6256, 0.1452, 0.507], ["N", 0.7919, 0.8653, 0.8789], ["Sc", 0.2765, 0.5951, 0.5238], ["Sc", 0.6222, 0.436, 0.8968], ["O", 0.927, 0.8833, 0.6972], ["Sc", 0.8679, 0.5554, 0.9029], ["O", 0.2778, 0.9822, 0.942], ["Ti", 0.4969, 0.1351, 0.6367], ["N", 0.4784, 0.5215, 0.889], ["Sc", 0.4704, 0.8796, 0.7184], ["Ti", 0.4691, 0.7916, 0.827], ["N", 0.4054, 0.7162, 0.7253], ["Sc", 0.4786, 0.9589, 0.9212], ["O", 0.9646, 0.5634, 0.7013], ["N", 0.4796, 0.2304, 0.8454], ["O", 0.9472, 0.5363, 0.5273], ["O", 0.9762, 0.7714, 0.8484], ["O", 0.7294, 0.9767, 0.6897], ["N", 0.3335, 0.4124, 0.8139], ["Ti", 0.6313, 0.9297, 0.6454], ["O", 0.4165, 0.8154, 0.9479], ["Ti", 0.2221, 0.0414, 0.6829], ["N", 0.1023, 0.1195, 0.965], ["Ti", 0.7457, 0.0156, 0.8848], ["Sc", 0.764, 0.2836, 0.6328], ["Ti", 0.8784, 0.8879, 0.8266], ["O", 0.6942, 0.2664, 0.8972], ["Sc", 0.386, 0.3663, 0.5593], ["Ti", 0.1553, 0.1873, 0.7698], ["O", 0.6016, 0.3088, 0.7462], ["O", 0.0898, 0.0768, 0.5066], ["Sc", 0.1994, 0.3676, 0.6882], ["O", 0.142, 0.175, 0.5924], ["Ti", 0.2538, 0.5374, 0.6154], ["O", 0.9188, 0.4434, 0.8555], ["Ti", 0.1255, 0.1977, 0.5352], ["N", 0.3688, 0.7313, 0.505], ["O", 0.3379, 0.3408, 0.977], ["Sc", 0.7844, 0.551, 0.7105], ["O", 0.6011, 0.6652, 0.497], ["O", 0.5378, 0.4516, 0.6315], ["Ti", 0.0995, 0.6253, 0.7353], ["Sc", 0.7912, 0.4293, 0.8147], ["O", 0.8015, 0.7039, 0.6877], ["O", 0.1281, 0.5505, 0.8578], ["O", 0.6145, 0.5483, 0.7039], ["Sc", 0.0449, 0.4338, 0.8168], ["N", 0.3036, 0.8869, 0.6826], ["N", 0.0722, 0.1909, 0.819], ["O", 0.7541, 0.5877, 0.8552], ["O", 0.0716, 0.032, 0.6702], ["O", 0.5752, 0.6427, 0.5805], ["O", 0.1118, 0.714, 0.6841], ["O", 0.8695, 0.1707, 0.6624], ["O", 0.9172, 0.359, 0.7771], ["Ti", 0.9322, 0.8001, 0.9081], ["Sc", 0.9013, 0.3888, 0.5516], ["N", 0.0119, 0.6498, 0.9321], ["Ti", 0.0949, 0.0408, 0.841], ["Ti", 0.3266, 0.4414, 0.7565], ["O", 0.2811, 0.3729, 0.6179], ["O", 0.1917, 0.7502, 0.8865], ["Sc", 0.6589, 0.0222, 0.5585], ["O", 0.7672, 0.5627, 0.7728], ["Sc", 0.0234, 0.9901, 0.7333], ["Ti", 0.9849, 0.0253, 0.9381], ["N", 0.8321, 0.0821, 0.9324], ["N", 0.8702, 0.3181, 0.9712], ["N", 0.9548, 0.8819, 0.9579], ["Sc", 0.8973, 0.2784, 0.7203], ["O", 0.1278, 0.4867, 0.6491], ["O", 0.8102, 0.7067, 0.9273], ["Ti", 0.666, 0.278, 0.5405], ["O", 0.3749, 0.6881, 0.8432], ["N", 0.41, 0.9039, 0.7832], ["Ti", 0.6038, 0.2681, 0.8015], ["O", 0.5593, 0.7816, 0.8774], ["N", 0.799, 0.8064, 0.7887], ["O", 0.0098, 0.1568, 0.7424], ["O", 0.6466, 0.9118, 0.9449], ["N", 0.3444, 0.0755, 0.6385], ["Sc", 0.773, 0.8346, 0.7244], ["N", 0.5448, 0.0136, 0.6062], ["O", 0.7047, 0.1834, 0.5851], ["N", 0.019, 0.9758, 0.8849], ["N", 0.3308, 0.6421, 0.6469], ["O", 0.7489, 0.2603, 0.8147], ["Sc", 0.0065, 0.6426, 0.5686], ["N", 0.5522, 0.4019, 0.5391], ["O", 0.9832, 0.9815, 0.795], ["O", 0.6088, 0.2382, 0.6672], ["O", 0.9605, 0.7844, 0.5988], ["O", 0.3524, 0.4495, 0.4972], ["O", 0.4576, 0.5163, 0.7594], ["Ti", 0.154, 0.6155, 0.9087], ["Ti", 0.2755, 0.7349, 0.6929], ["Ti", 0.6739, 0.7775, 0.9177], ["O", 0.7457, 0.4866, 0.9345], ["O", 0.3045, 0.1582, 0.798], ["N", 0.8543, 0.8981, 0.5155], ["O", 0.4353, 0.1278, 0.9321], ["Sc", 0.3678, 0.4147, 0.9201], ["Sc", 0.0339, 0.1935, 0.6416], ["O", 0.2763, 0.294, 0.891], ["Ti", 0.2761, 0.2115, 0.6196], ["N", 0.7871, 0.3204, 0.5121], ["N", 0.1933, 0.0248, 0.7429], ["Ti", 0.3282, 0.2727, 0.8371], ["O", 0.0304, 0.3274, 0.6852], ["N", 0.5678, 0.6814, 0.8009], ["O", 0.1477, 0.632, 0.4859], ["O", 0.1658, 0.608, 0.575], ["O", 0.0431, 0.5833, 0.7863], ["O", 0.7375, 0.4059, 0.5873], ["Ti", 0.8875, 0.9061, 0.5743], ["O", 0.1842, 0.9044, 0.8244], ["N", 0.5923, 0.05, 0.8786], ["O", 0.5271, 0.032, 0.6877], ["O", 0.436, 0.2355, 0.5984], ["O", 0.8179, 0.4002, 0.6809], ["Ti", 0.4707, 0.69, 0.621], ["O", 0.5872, 0.6789, 0.9488], ["O", 0.2696, 0.2562, 0.5272], ["O", 0.6116, 0.7933, 0.7304], ["O", 0.6125, 0.419, 0.828], ["Ti", 0.547, 0.1915, 0.897], ["Sc", 0.8886, 0.1621, 0.7973], ["Sc", 0.4718, 0.5305, 0.8257], ["N", 0.1775, 0.7538, 0.7601], ["N", 0.754, 0.9265, 0.6055], ["Sc", 0.1205, 0.7088, 0.825], ["O", 0.1821, 0.3319, 0.7539], ["O", 0.9403, 0.3365, 0.6125], ["O", 0.7953, 0.1578, 0.7438], ["Sc", 0.2568, 0.1508, 0.9268], ["O", 0.5701, 0.1158, 0.7804], ["O", 0.6485, 0.1652, 0.9753], ["O", 0.3645, 0.5302, 0.5735]]}, "definitions": "The barrier for holes is the channel's valence edge less the insulator's, and that for electrons is the insulator's conduction edge less the channel's. By our own rule, the glass's valence edge passes over one filled level for every 20 anions, which in oxides usually puts it 0.2 to 0.7 eV under the highest, and with nitrogen can put it further. Its conduction edge passes over up to as many empty levels that are spread over fewer than ten atoms.", "run_times": ["r²SCAN and HSE06 on the channel's crystal in our DFT code (8 atoms): 118 s on 16 vCPUs (AMD EPYC).", "melt, quench and vibrations of the glass with PET-MAD, 6 runs (106 atoms): 1,530 to 4,937 s each on 4 vCPUs (AMD EPYC).", "r²SCAN relaxation of the glass in our DFT code, 6 runs (106 atoms): 172 to 680 s each on 16 vCPUs (AMD EPYC, Intel Xeon).", "levels of the glass in our DFT code, once with HSE06 and twice with dielectric-dependent PBE0, 6 runs (106 atoms): 257 to 718 s each on 16 vCPUs (AMD EPYC, Intel Xeon).", "melt and quench of the insulator on the channel with PET-MAD, 10 runs (255 atoms): 918 to 1,456 s each on 16 vCPUs (AMD EPYC).", "r²SCAN relaxation of the stack in our DFT code, 10 runs (255 atoms): 336 to 811 s each on 16 vCPUs (AMD EPYC, Intel Xeon)."]}